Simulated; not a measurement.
{"formula": "Na2SrThTe4", "space_group": "P2/m", "property": "Bader charges", "method": {"name": "r²SCAN+rVV10, with Bader's analysis of the density", "program": "our DFT code", "known_error": "In our tests on over 100 crystals, our DFT code's and VASP's mean charges of an element differed by 0.01 e in the median, and by about 0.3 e at most, in perchlorates, where our DFT code's match a calculation with all the electrons."}, "notes": ["Sites are numbered by element in the order of the structure's list, and are given only where an element's atoms differ by 0.05 e or more.", "A Bader charge is not an oxidation state: in a salt it's usually smaller, and in an alloy it also counts how the atoms share the space.", "Our own script averages the atoms' charges, and gives any maximum of the density on a bond between two like atoms of a non-metal or metalloid to those atoms.", "The values leave out spin–orbit coupling.", "The remaining notes are on the crystal's structure and ground state.", "The gap in r²SCAN+rVV10 is typically 20 to 30% too narrow, by our tests.", "With spin–orbit coupling a gap in r²SCAN+rVV10 is usually too narrow, so it needn't be nearer the real one than the gap without."], "values": {"mean_charges_e": {"Na": 0.86, "Sr": 1.46, "Th": 2.08, "Te": -1.31}, "charges_of_unlike_sites_e": {"Te1": -1.34, "Te2": -1.28}, "mean_basin_volumes_Å3": {"Na": 10.4, "Sr": 20.0, "Th": 24.2, "Te": 51.7}}, "structure": {"cell": {"a": 7.841, "b": 4.602, "c": 7.985, "beta": 109.32}, "sites": [["Na", "1a", 0, 0, 0], ["Na", "1f", 0, 0.5, 0.5], ["Sr", "1e", 0.5, 0.5, 0], ["Th", "1g", 0.5, 0, 0.5], ["Te", "2m", 0.2543, 0, 0.7361], ["Te", "2n", 0.2569, 0.5, 0.2652]], "relaxed_in": "r²SCAN+rVV10", "starting_structure": "a calculated one from the Alexandria database"}, "ground_state": {"method": "r²SCAN+rVV10", "program": "our DFT code", "energy_above_hull_meV_per_atom": 21, "magnetic_order": "none"}, "run_times": {"this_property": ["Our DFT code, r²SCAN+rVV10 single point with Bader charges (8 atoms, 128 k-points): 42 s on 4 vCPUs (Intel Xeon)."]}}